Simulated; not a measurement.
{"property": "hyperfine couplings of a paramagnetic defect, as ESR and ENDOR would see them", "host": "anatase TiO₂", "formula": "TiO2", "defect": "Ni on a site of Ti", "symbol": "Ni_Ti", "charge": 1, "spin_S": "1/2", "method": "Every coupling is calculated by DFT, and not measured, in the plane-wave PAW program VASP 6.6.1 (a patched build), with the tensors as in Szász, Hornos, Marsman and Gali (Phys. Rev. B 88, 075202). Each is under its method's name: the screened hybrid HSE06; DD-PBE0, an unscreened hybrid with a share of 1/ε∞ = 0.166 of exact exchange (with ε∞ from r²SCAN in our DFT code); the meta-GGA r²SCAN; or the GGA PBEsol. With less exact exchange a trapped carrier tends to spread further. The cell has 162 sites, on r²SCAN's lattice from our DFT code, with the Γ point alone, a cutoff of 450 eV and the PAW files Ni_pv, O and Ti_sv. The starting structure and the spin came from an earlier search over sites, shapes and spins, in r²SCAN and HSE06 in our DFT code. HSE06 relaxed it at that spin, aiming at forces under 0.05 eV/Å. Each method was then made self-consistent at that one structure and spin, from HSE06's orbitals. The contact term includes VASP's perturbative term for the core's polarisation at Ni, O and Ti, which VASP finds with a GGA's potential in every method. The calculation is scalar-relativistic, with no spin–orbit coupling, and so has no g shift and no orbital term. It has no vibrations either. Nuclear spins, moments and abundances are from EasySpin's table, after Stone (IAEA INDC(NDS)-0658 and 0650).", "lab_check": "For transition-metal guests' own nuclei, the method missed its check against 28 measured couplings: HSE06's median error in a coupling's size was 39%, with 8 within 30%. DD-PBE0's was 39%, r²SCAN's 51% and PBEsol's 48%. Even the 16 d³ and d⁵ ions of V to Fe, which have little orbital moment, were all too small in size in HSE06, by 30 to 57%. The 5 d⁷ and d⁸ ions of Co, Ni and Cu, whose orbital term is left out, were all too large, by 15 to 216%. For nuclei other than transition-metal guests' own, the method passed its check against 73 measured couplings of 45 centres: HSE06's median error in a coupling's size was 7%, with 65 within 30%. DD-PBE0's was 7%, r²SCAN's 10% and PBEsol's 19%. HSE06's median error in 16 measured quadrupole couplings' sizes was 8%, and 58 of 71 centres had the point group of their source's model. Signs weren't checked, and many of the measured values were read from abstracts or from others' tables. Another 8 measured centres have no finished calculation.", "known_error": "In tests in HSE06 on a few centres, the largest coupling of the atom with the most spin changed by up to 7% in a cell twice as large (5 centres, in SiC, AlN, Si₃N₄ and HfO₂), by up to 3% with a higher cutoff and finer grids (9 centres), and by under 1% when relaxed further (10). In the first two of those tests, weaker couplings changed by up to 11% and 6%. All of those were at the Γ point. For five more centres in smaller cells of InGaZnO₄, In₂O₃ and ZnO, three of them at a mean-value point, the higher cutoff and finer grids changed none by over 4%. In narrower gaps the spin reaches further, and the errors are larger: for Se⁺ in Si, in PBEsol, 512 sites on a mesh changed the nearest Si's coupling by about 20%, and a weaker one by over a factor of two. Each PAW file was tested on a few small radicals or free ions, against all-electron X2C in PySCF in the same functional, with the coupling's operator by our own code. Each isotope below has VASP's error in a for the worst test with s-like spin, and for the worst with pure p or d spin, whose a comes from polarisation alone, where there was such a test. Those errors are percentages of the all-electron HSE06 value, and a positive one lies on the side away from zero. With p or d spin, much of r²SCAN's and PBEsol's difference from HSE06 in a is this error in the core's treatment, so b and the atoms' spins compare the functionals more fairly. The field gradients weren't tested in that way. Quadrupole couplings of B, Zn, Ga, Ge and In may be somewhat off. Searching 47 defects again, with three times the random moves, found a state that was over 0.1 eV lower at 5 of their 154 stable charges (3%), all in oxides.", "definitions": "Couplings are for H = S·A·I, with the state's whole spin S, and include the sign of the isotope's magnetic moment. The isotropic part a is the contact term. The axial part b is half of the dipolar principal value of largest size, so an axial tensor has a + 2b along its axis and a − b across it. At g = 2, 28.0 MHz splits a line by 1 mT. Vzz is the electric field gradient's principal value of largest size, and η is |Vxx − Vyy|/|Vzz|. In the methods other than HSE06, b and Vzz are from the principal values whose axes lie nearest to HSE06's. An atom's spin is the net spin, in electrons, of all the space that is nearer to it than to any other atom, so a vacancy's is shared among its neighbours. The parts by angular momentum are those within its PAW sphere, which misses much of a diffuse orbital and can take in some of a neighbour's. Places are in Å from the defect's middle. They and the axes are in the Cartesian frame of the primitive cell below. A small v is a vacancy.", "notes": ["The search met a lower state, at this charge or another, in which the host had rearranged further or another defect had formed. That state wasn't taken as a start."], "structure_in_HSE06": {"in_words": "One Ni lies on a 6-fold site of Ti, with 6 O at 1.84 to 1.88 Å.", "atoms_as_element_x_y_z_spin": ["Ni 0.00 0.00 0.00 -0.02", "O 1.84 0.00 0.12 0.93", "O -1.80 0.00 0.40 -0.02", "O -0.05 0.00 -1.85 0.00", "O 0.11 0.00 1.86 0.01", "O 0.07 -1.85 -0.33 0.03", "O 0.07 1.85 -0.33 0.03"]}, "spin_on_all_atoms_by_element": {"HSE06": {"Ni": -0.02, "O": 1.05, "Ti": -0.03}, "DD-PBE0": {"Ni": 0.0, "O": 1.03, "Ti": -0.03}, "r²SCAN": {"Ni": 0.02, "O": 1.02, "Ti": -0.03}, "PBEsol": {"Ni": 0.08, "O": 0.95, "Ti": -0.03}}, "isotopes": {"⁶¹Ni": {"I": "3/2", "γ/2π_MHz/T": -3.811, "Q_barn": 0.162, "natural_abundance_percent": 1.1399, "tests_on_radicals": {"with pure d spin": {"all_electron_a_in_HSE06_MHz": 123, "VASP's_error_percent": {"HSE06": -24, "r²SCAN": -6, "PBEsol": -15}}, "VASP's_error_in_b_in_HSE06_percent": 5}}, "¹⁷O": {"I": "5/2", "γ/2π_MHz/T": -5.774, "Q_barn": -0.0256, "natural_abundance_percent": 0.038, "tests_on_radicals": {"with s-like spin": {"all_electron_a_in_HSE06_MHz": -275, "VASP's_error_percent": {"HSE06": 3, "r²SCAN": 15, "PBEsol": 6}}, "with pure p spin": {"all_electron_a_in_HSE06_MHz": -58.8, "VASP's_error_percent": {"HSE06": 5, "r²SCAN": 69, "PBEsol": 19}}, "VASP's_error_in_b_in_HSE06_percent": 2}}, "⁴⁷Ti": {"I": "5/2", "γ/2π_MHz/T": -2.404, "Q_barn": 0.302, "natural_abundance_percent": 7.44, "tests_on_radicals": {"with pure d spin": {"all_electron_a_in_HSE06_MHz": 54.8, "VASP's_error_percent": {"HSE06": 21, "r²SCAN": -7}}, "with s-like spin": {"all_electron_a_in_HSE06_MHz": -40.1, "VASP's_error_percent": {"HSE06": -18, "r²SCAN": 28, "PBEsol": -20}}, "VASP's_error_in_b_in_HSE06_percent": 6}}}, "about_the_shells": "No symmetry was imposed on the runs. The approximate point group has those of the crystal's operations that keep the nearby atoms within 0.07 Å (0.2 Å in a flexible network, if its bonds match), and the main spins and their couplings within 15%, in HSE06 or on a mesh if one was run. Spins and tensors are averaged over it, since the supercell and its k-point often have less symmetry than the defect. Where they split like nuclei by more than that, the group found is too low. A shell is the nuclei of one element that lie about as far from the defect's middle and whose principal values match within about 5% of the largest, by symmetry or by chance. Its values are their mean, and its place, neighbours and axis are those of one of them. Only the defect's own atoms, those with the most spin and the most strongly coupled are given, and none that lies nearly as close to the defect's image in the next cell. The values are for one frozen structure, whose spin can be gathered on fewer atoms than ESR finds. A real centre that hops or tunnels between like distortions shows their average, and one on another of the host's sites may differ.", "approximate_point_group": "Cs", "shells": [{"nucleus": "⁶¹Ni", "count": 1, "role": "the defect's own", "place_Å": "0.00 0.00 0.00", "from_the_nearest_atom_with_the_most_spin_Å": 1.84, "neighbours": "6 O at 1.84 to 1.88 Å", "spin_on_each_atom": {"HSE06": -0.022, "DD-PBE0": -0.001, "r²SCAN": 0.019, "PBEsol": 0.08}, "spin_in_its_sphere_in_HSE06": {"s": -0.003, "p": -0.005, "d": -0.018}, "isotropic_a_MHz": {"HSE06": 18.3, "DD-PBE0": 17.0, "r²SCAN": 18.8, "PBEsol": 17.1}, "core's_part_of_a_in_HSE06_MHz": -2.23, "axial_b_MHz": {"HSE06": 3.55, "DD-PBE0": 3.88, "r²SCAN": 4.45, "PBEsol": 9.5}, "principal_values_in_HSE06_MHz": [25.4, 15.5, 13.9], "axis_of_b_in_HSE06": "-0.64 0.00 0.77", "quadrupole_coupling_eQVzz/h_MHz": {"HSE06": -11.3, "DD-PBE0": -10.9, "r²SCAN": -10.4, "PBEsol": -14.3}, "η_in_HSE06": 0.15}, {"nucleus": "¹⁷O", "count": 1, "role": "the one with the most spin in HSE06", "place_Å": "1.84 0.00 0.12", "neighbours": "1 Ni at 1.84 Å and 2 Ti at 2.17 to 2.39 Å", "spin_on_each_atom": {"HSE06": 0.929, "DD-PBE0": 0.89, "r²SCAN": 0.862, "PBEsol": 0.712}, "spin_in_its_sphere_in_HSE06": {"s": 0.014, "p": 0.746}, "isotropic_a_MHz": {"HSE06": -58.6, "DD-PBE0": -49.0, "r²SCAN": -108, "PBEsol": -28.6}, "core's_part_of_a_in_HSE06_MHz": 121, "axial_b_MHz": {"HSE06": -133, "DD-PBE0": -129, "r²SCAN": -126, "PBEsol": -102}, "principal_values_in_HSE06_MHz": [-325, 83.0, 66.4], "axis_of_b_in_HSE06": "0.00 1.00 0.00", "quadrupole_coupling_eQVzz/h_MHz": {"HSE06": -12.9, "DD-PBE0": -12.1, "r²SCAN": -11.6, "PBEsol": -7.81}, "η_in_HSE06": 0.88}, {"nucleus": "¹⁷O", "count": 2, "place_Å": "0.07 1.85 -0.33", "from_the_nearest_atom_with_the_most_spin_Å": 2.6, "neighbours": "1 Ni at 1.88 Å and 2 Ti at 1.96 to 1.99 Å", "spin_on_each_atom": {"HSE06": 0.03, "DD-PBE0": 0.031, "r²SCAN": 0.03, "PBEsol": 0.026}, "spin_in_its_sphere_in_HSE06": {"s": 0.001, "p": 0.027}, "isotropic_a_MHz": {"HSE06": -8.51, "DD-PBE0": -7.52, "r²SCAN": -8.27, "PBEsol": -3.81}, "core's_part_of_a_in_HSE06_MHz": 4.44, "axial_b_MHz": {"HSE06": -6.18, "DD-PBE0": -6.56, "r²SCAN": -6.33, "PBEsol": -5.48}, "principal_values_in_HSE06_MHz": [-20.9, -2.88, -1.77], "axis_of_b_in_HSE06": "0.75 -0.63 0.22", "quadrupole_coupling_eQVzz/h_MHz": {"HSE06": -7.03, "DD-PBE0": -6.89, "r²SCAN": -6.64, "PBEsol": -6.52}, "η_in_HSE06": 0.17}, {"nucleus": "¹⁷O", "count": 2, "place_Å": "3.78 1.87 -0.38", "from_the_nearest_atom_with_the_most_spin_Å": 2.74, "neighbours": "3 Ti at 1.92 to 2.00 Å", "spin_on_each_atom": {"HSE06": 0.029, "DD-PBE0": 0.035, "r²SCAN": 0.039, "PBEsol": 0.052}, "spin_in_its_sphere_in_HSE06": {"s": 0.001, "p": 0.026}, "isotropic_a_MHz": {"HSE06": -7.27, "DD-PBE0": -6.88, "r²SCAN": -9.17, "PBEsol": -5.57}, "core's_part_of_a_in_HSE06_MHz": 4.35, "axial_b_MHz": {"HSE06": -5.35, "DD-PBE0": -6.17, "r²SCAN": -6.77, "PBEsol": -8.26}, "principal_values_in_HSE06_MHz": [-18.0, -1.98, -1.84], "axis_of_b_in_HSE06": "0.88 0.42 -0.19", "quadrupole_coupling_eQVzz/h_MHz": {"HSE06": -1.21, "DD-PBE0": -1.13, "r²SCAN": -1.01, "PBEsol": -1.04}, "η_in_HSE06": 0.79}, {"nucleus": "¹⁷O", "count": 1, "place_Å": "-1.80 0.00 0.40", "from_the_nearest_atom_with_the_most_spin_Å": 3.65, "neighbours": "1 Ni at 1.84 Å and 2 Ti at 1.95 to 1.97 Å", "spin_on_each_atom": {"HSE06": -0.016, "DD-PBE0": -0.015, "r²SCAN": -0.011, "PBEsol": 0.019}, "spin_in_its_sphere_in_HSE06": {"s": -0.001, "p": -0.014}, "isotropic_a_MHz": {"HSE06": 7.36, "DD-PBE0": 6.43, "r²SCAN": 6.27, "PBEsol": 3.63}, "core's_part_of_a_in_HSE06_MHz": -2.18, "axial_b_MHz": {"HSE06": 2.78, "DD-PBE0": 3.03, "r²SCAN": 3.36, "PBEsol": 5.02}, "principal_values_in_HSE06_MHz": [12.9, 4.93, 4.23], "axis_of_b_in_HSE06": "0.96 0.00 -0.28", "quadrupole_coupling_eQVzz/h_MHz": {"HSE06": -7.2, "DD-PBE0": -6.99, "r²SCAN": -6.64, "PBEsol": -5.91}, "η_in_HSE06": 0.23}, {"nucleus": "⁴⁷Ti", "count": 1, "place_Å": "4.00 0.00 -0.03", "from_the_nearest_atom_with_the_most_spin_Å": 2.17, "neighbours": "6 O at 1.81 to 2.17 Å", "spin_on_each_atom": {"HSE06": -0.015, "DD-PBE0": -0.015, "r²SCAN": -0.016, "PBEsol": -0.013}, "spin_in_its_sphere_in_HSE06": {"s": -0.001, "p": -0.002, "d": -0.014}, "isotropic_a_MHz": {"HSE06": 2.24, "DD-PBE0": 2.01, "r²SCAN": 3.13, "PBEsol": 1.76}, "core's_part_of_a_in_HSE06_MHz": -0.73, "axial_b_MHz": {"HSE06": 0.15, "DD-PBE0": 0.15, "r²SCAN": 0.12, "PBEsol": 0.11}, "principal_values_in_HSE06_MHz": [2.54, 2.15, 2.03], "axis_of_b_in_HSE06": "0.00 1.00 0.00", "quadrupole_coupling_eQVzz/h_MHz": {"HSE06": 31.7, "DD-PBE0": 31.0, "r²SCAN": 30.8, "PBEsol": 28.5}, "η_in_HSE06": 0.02}, {"nucleus": "⁴⁷Ti", "count": 1, "place_Å": "1.94 0.00 2.50", "from_the_nearest_atom_with_the_most_spin_Å": 2.39, "neighbours": "6 O at 1.87 to 2.39 Å", "spin_on_each_atom": {"HSE06": -0.007, "DD-PBE0": -0.007, "r²SCAN": -0.008, "PBEsol": -0.007}, "spin_in_its_sphere_in_HSE06": {"p": -0.001, "d": -0.005}, "isotropic_a_MHz": {"HSE06": 1.28, "DD-PBE0": 1.27, "r²SCAN": 1.71, "PBEsol": 1.31}, "core's_part_of_a_in_HSE06_MHz": -0.32, "axial_b_MHz": {"HSE06": 0.02, "DD-PBE0": 0.02, "r²SCAN": 0.07, "PBEsol": 0.06}, "principal_values_in_HSE06_MHz": [1.33, 1.26, 1.26], "quadrupole_coupling_eQVzz/h_MHz": {"HSE06": 33.9, "DD-PBE0": 32.7, "r²SCAN": 32.9, "PBEsol": 28.1}, "η_in_HSE06": 0.13}, {"nucleus": "⁴⁷Ti", "count": 1, "place_Å": "-3.71 0.00 -0.01", "from_the_nearest_atom_with_the_most_spin_Å": 5.55, "neighbours": "6 O at 1.93 to 1.98 Å", "spin_on_each_atom": {"HSE06": -0.002, "DD-PBE0": -0.002, "r²SCAN": -0.002, "PBEsol": -0.003}, "spin_in_its_sphere_in_HSE06": {"d": -0.002}, "isotropic_a_MHz": {"HSE06": 0.58, "DD-PBE0": 0.53, "r²SCAN": 0.66, "PBEsol": 0.48}, "core's_part_of_a_in_HSE06_MHz": -0.1, "axial_b_MHz": {"HSE06": 0.11, "DD-PBE0": 0.11, "r²SCAN": 0.12, "PBEsol": 0.1}, "principal_values_in_HSE06_MHz": [0.79, 0.49, 0.45], "axis_of_b_in_HSE06": "0.98 0.00 0.19", "quadrupole_coupling_eQVzz/h_MHz": {"HSE06": 8.43, "DD-PBE0": 8.25, "r²SCAN": 7.91, "PBEsol": 7.45}, "η_in_HSE06": 0.02}], "agreement_between_methods": {"about": "Each is against HSE06. The overlap is 1 − Σ|s − s′|/Σ(|s| + |s′|) over all atoms, and is 1 where their spins are the same. The counts and the mean are over the shells above that have a principal value of 5 MHz or more in HSE06, and the mean is of the changes' sizes, in the principal value whose axis lies nearest to that of HSE06's largest.", "DD-PBE0": {"overlap_of_the_atoms'_spins": 0.96, "shells_with_the_same_sign_of_a": "5 of 5", "same_strongest_shell": true, "mean_change_in_the_largest_principal_value_percent": 4}, "r²SCAN": {"overlap_of_the_atoms'_spins": 0.93, "shells_with_the_same_sign_of_a": "5 of 5", "same_strongest_shell": true, "mean_change_in_the_largest_principal_value_percent": 9}, "PBEsol": {"overlap_of_the_atoms'_spins": 0.78, "shells_with_the_same_sign_of_a": "5 of 5", "same_strongest_shell": true, "mean_change_in_the_largest_principal_value_percent": 26}}, "host_crystal": {"space_group": "I4_1/amd", "primitive_cell_Å": ["-3.7775 0.0000 0.0000", "0.0000 -3.7775 0.0000", "1.8888 1.8888 4.7904"], "supercell_matrix": [[2, -1, 2], [1, -2, -2], [4, 1, 1]], "nearest_image_Å": 12.8}, "run_times": ["a rough start in PBEsol or PBEsol+U, an HSE06 relaxation, and the couplings in HSE06 and then in the three other methods, in VASP (162 atoms): 16,075 s on 16 vCPUs (AMD EPYC)."]}